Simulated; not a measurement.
{"title": "A matched pair for the selective deposition of Al₂O₃: Al(iBu)₃, with BuSH as the inhibitor, on W(110) and on SiO₂", "precursor": "Al(iBu)₃ [triisobutylaluminium]", "inhibitor": "BuSH [butanethiol]", "co-reactant": "H₂O [water]", "series": ["Selective deposition: Al(iBu)₃ [triisobutylaluminium], after BuSH [butanethiol], on two surfaces. The first is each member in turn, and the second is amorphous SiO₂ with 4.1 OH per nm²", "Selective deposition: each precursor, after BuSH [butanethiol], on two surfaces. The first is bare W(110), and the second is amorphous SiO₂ with 4.1 OH per nm²"], "method": "Plane-wave PAW DFT, on periodic slabs. Learned potentials quenched any glass and proposed the poses and paths, and r²SCAN+rVV10 refined the lowest, so it gives the structures, bond lengths and charges. The other functionals' energies are single points on those structures, with hybrids only where the slab has a gap. A lower pose or path may exist, and only a few sorts of first reaction were searched. On a layer those were up to three sorts at what is left of the surface, and one attack on the inhibitor.", "known_errors": "Such calculations failed our test of whether they predict a measured selectivity. A kinetic rule, which we fixed beforehand, turned their energies into a call of growth on one surface, on the other, or with no selectivity. It was right for 22 of 50 published cases (44%), where always saying “no selectivity” is right for 25. Of the 25 selective cases it got 6 and had 3 backwards, and it called 9 of the other 25 selective. Where all the functionals agreed it was right for 19 of 38. On 24 further cases it got 11, as does that same guess. This tests the slabs, the energies and that rule together, and says nothing of any one energy's accuracy. The simpler comparisons of rates that are given here weren't tested themselves, and neither they nor the methods' agreement should be read as a forecast of whether or where a film grows. Each surface is one small, ideal patch, which is taken to stay as it is. A rate is that of the most reactive site that was found, however scarce, so a face with few such sites can seem as reactive as one with many. Steps, grain boundaries, dirt, later reactions, the precursor's decomposition in the gas and the growth of nuclei are left out, so a ratio of first steps' rates isn't a film's selectivity. This method's transition states missed our check against measurements: r²SCAN+rVV10 put 18 of 19, mostly of small molecules on silicon and metals, lower against the gas than experiments do, and was off by 0.38 eV on average (76% of their mean size, or 3.7 decades in a rate at 250 °C), and rev-vdW-DF2 by 0.30 eV (59%). A second check judged r²SCAN+rVV10's mean errors by pass marks that we fixed beforehand. Its measurements are mostly of small molecules, and its desorptions mostly of weakly bound ones, near 200 K. The 55 free-energy barriers to desorption from metals were 22% off, mostly too high, which passes, but is no better than guessing one value for all (rev-vdW-DF2 was 30% off, mostly too low, and misses). Without Au and Ag r²SCAN+rVV10's error is 32%, which would miss. The 31 on bare oxides and graphite were 18% off, which passes (rev-vdW-DF2 was 29% off, and misses). The 20 prefactors of desorption were 1.5 decades off, mostly too high, which only just passes, but is no better than guessing one value for all. The 16 free-energy barriers to a first reaction on metals were 26% off, mostly too low, which misses (rev-vdW-DF2 was 26% off, mostly too low, and misses). The 14 free-energy barriers to a layer's decomposition on metals were 51% off, mostly too high, which misses, and is no better than guessing one value for all (rev-vdW-DF2 was 50% off, and misses). The worst was four times too high, in a perfect layer that left its fragments no free site, and 3 more layers gave no value. The 10 chances that a precursor reacts at a collision were 4.2 decades off, too high in 8, which misses, and is no better than guessing one value for all (rev-vdW-DF2 was 4.0 decades off, too high in 8, and misses). About half of those references are our estimates from the dose that saturates a face, whereas the calculation is for its best site. The 12 chances that H₂ or CH₄ reacts at a collision with a metal were 1.6 decades off, too high in 12, which passes (rev-vdW-DF2 was 1.0 decades off, too high in 10, and passes). The 43 full layers' densities were 27% off, which misses. On metals the outcome was right for 42 of 43 molecules that react on heating, and 18 of 27 that leave whole, which misses. Another 5 of its slowest cases hadn't ended. No rate was checked for a precursor of Mo, Ru or Hf, on a native oxide, or for any precursor on a layer. The SiO₂ slab isn't in its lowest form. The values here count from the slab as it was prepared, unless they say otherwise.", "definitions": "Energies are electronic ones, in eV, with no zero-point term. A binding energy, a top and a reaction energy count from the surface and the molecule apart, and are negative where they lie lower. A reaction's top is its highest saddle, or what stands in for one, and its products may lie higher still. Its barrier is that top above the whole molecule's bound state, as it's given. No barrier was searched between that state and the gas or a path's start, so the desorption barrier is taken as the binding's size. A reaction's values are those of the site where its path was followed, and its product may lie lower at another. A table of the fastest reaction's rates takes each method's own fastest at each temperature. But on a layer each reaction's way in from the gas was followed too, and gives the top where it's the harder step. A layer's loss counts from the intact layer, with any co-reactant apart. It's that of one of the better-held molecules, so a weaker one may go sooner, and the last ones later. A method that has no value for it is given r²SCAN+rVV10's in the fates. Those and the uptakes are a freshly dosed layer's, before any co-reactant. A star marks what is bound to the surface, and ·H a molecule or ligand that has taken up a hydrogen.", "rates": {"about": "Rates are by transition-state theory, from each named method's energies on r²SCAN+rVV10's structures, with a value for each temperature. The spread is the range of the methods' logarithms. rev-vdW-DF2 and optB88-vdW are close kin, so their agreement shows little. Gases are ideal, with their translation, rigid rotation, symmetry number and spin. Calculated vibrations are r²SCAN+rVV10's harmonic ones, of the whole molecule and of the surface's light atoms that it engages. A small imaginary one counts as real, and any under 50 cm⁻¹ is raised to that. Estimated vibrations come from a rule of ours, which turns a gas's rigid motions into soft vibrations and is fitted to calculated ones, so their prefactors are only typical ones. On 919 calculated states, most of them outside that fit, it misses the free energy's thermal part by 12% on average (about 13-fold in a rate at 280 °C), and by far more with bulky ligands, so it's shifted to match a like calculated state where there is one. For a bulky precursor that is bonded or reacting on an insulator's layer, that shift instead comes from fits of ours to how tightly its structure is held, made on about 4,000 calculated states. With each face left out in turn, they miss those states' thermal part by 5% on average (about threefold in a rate at 250 °C). They're less sure in the most crowded states, and at a top that is no saddle. On a conductor's layer the same fits are used, and are less sure, since they were made on insulators. They're corrected there by half of their mean miss on the clean face, for that precursor or else for others. Every site is taken to cover 0.2 nm², to match the calculated one, to ignore its neighbours and to trap each molecule that strikes it while it's empty. Desorption follows from that by detailed balance. “At once” marks a constant over kT/h, about 10¹³ s⁻¹, where this theory fails and no spread is given. A reaction's rate is how fast an unreacted site is converted for good, if that were its only reaction. A product can fall back until its by-product leaves, or until a further step uses it up, which is assumed to take a second. Only the time that a site spends unreacted is counted, so a rate can exceed that step's. A reaction with no barrier, whose product lies below the bound molecule, is taken straight from the gas, with no wait as that molecule, so its rate is an upper limit. A layer's group that leaves as a molecule counts as lost only once it's in the gas. An H atom that splits off an arriving molecule on a metal is assumed not to return. The rate includes the wait for a molecule, so it can't exceed the collisions, and methods that all reach that limit may still differ on the barrier. Tunnelling, other conformers and a weakly bound molecule's free gliding are left out, so the spread isn't the whole error. These are single steps on an ideal face, and not rates of growth.", "celsius": [150, 250, 350], "pressures_Pa": {"precursor": 10, "inhibitor": 100, "co-reactant": 100}}, "surfaces": {"W(110)": {"is": "bare W(110)", "work_function_eV": {"r²SCAN+rVV10": 4.99}}, "SiO₂": {"is": "amorphous SiO₂ with 4.1 OH per nm²", "note": "This is one patch of 1.5 nm² of one glass, whose sites differ from each other and from other patches'. It has strained small rings, and hollows about 5 Å deep.", "slab's_band_edges_from_the_vacuum_eV": {"r²SCAN+rVV10": {"highest_filled": -8.15, "lowest_empty": -1.93}, "HSE06-D3(BJ)": {"highest_filled": -9.09, "lowest_empty": -1.75}}}}, "precursor_on_the_clean_surfaces": {"W(110)": {"cell": "1.48 nm², 84 atoms before the gas, 3×3 k-points and 510 eV", "whole_molecule": {"held_by": "3 bonds between its Al and the face's W and 3 bonds between its C and the face's W", "shortest_distances_Å": {"its Al to the face's W": 2.71, "its C to the face's W": 2.57}, "its_most_stretched_bond": "C–H, by 5%", "bader_charge_of_the_bound_molecule_e": -0.1, "binding_energy_eV": {"r²SCAN+rVV10": -3.1, "rev-vdW-DF2": -2.59, "optB88-vdW": -2.54, "spread": "0.56 eV (18%)"}, "vibrations": "calculated", "desorption": {"log10_prefactor_per_second_at_250_C": 21.2, "log10_rate_constant_per_second": {"r²SCAN+rVV10": [-16.5, -9.2, -4.4], "rev-vdW-DF2": [-10.4, -4.4, -0.3], "optB88-vdW": [-9.8, -3.8, 0.2], "spread": [6.7, 5.4, 4.6]}}}, "fastest_reaction_by_r²SCAN+rVV10_at_250_C": {"equation": "Al(iBu)₃ → C₁₂H₂₆Al* + H*, by C–H scission", "doubts": ["Some of these results are doubtful; see the notes after them."], "sort": "scission of one of its C–H bonds", "lengths_at_its_top_Å": {"C–H, parting": 1.62}, "vibrations": "calculated and estimated", "log10_prefactor_per_second_at_250_C": 13.5, "notes_on_the_results": {"doubts": ["Its reaction energy is that of a lower form of the product, to which no way was calculated."]}}, "other_reactions": [{"equation": "Al(iBu)₃ → Al(iBu)₂* + iBu*"}]}, "SiO₂": {"whole_molecule": {"held_by": "1 bond between its Al and the face's O", "shortest_distances_Å": {"its Al to the face's O": 1.99}, "bader_charge_of_the_bound_molecule_e": 0.05, "binding_energy_eV": {"r²SCAN+rVV10": -1.5, "rev-vdW-DF2": -1.31, "optB88-vdW": -1.67, "HSE06-D3(BJ)": -1.55, "ωB97M-V": -1.51, "spread": "0.36 eV (24%)"}, "vibrations": "calculated", "desorption": {"log10_prefactor_per_second_at_250_C": 19.5, "log10_rate_constant_per_second": {"r²SCAN+rVV10": [2.7, 5.9, 8.1], "rev-vdW-DF2": [4.9, 7.7, 9.6], "optB88-vdW": [0.6, 4.2, 6.7], "HSE06-D3(BJ)": [2.0, 5.4, 7.6], "ωB97M-V": [2.5, 5.8, 7.9], "spread": [4.3, 3.5, 2.9]}}}, "fastest_reaction_by_r²SCAN+rVV10_at_250_C": {"equation": "O–H* + Al(iBu)₃ → O–Al(iBu)₂* + isobutane", "sort": "exchange of its iBu with the face's O–H", "lengths_at_its_top_Å": {"O–H, parting": 1.12, "Al–C, parting": 2.11, "H–C, forming": 1.51, "Al–O, forming": 1.93}, "reaction_energy_with_the_by_product_in_the_gas_eV": {"r²SCAN+rVV10": -2.65, "rev-vdW-DF2": -2.52, "optB88-vdW": -2.78, "HSE06-D3(BJ)": -2.7, "ωB97M-V": -2.64, "spread": "0.26 eV (10%)"}, "the_same_with_the_product_settled_to_a_lower_form_which_the_rates_do_not_use_eV": {"r²SCAN+rVV10": -2.78, "rev-vdW-DF2": -2.63, "optB88-vdW": -2.92, "HSE06-D3(BJ)": -2.82, "ωB97M-V": -2.76, "spread": "0.29 eV (10%)"}, "desorption_barrier_of_the_by_product_eV": {"r²SCAN+rVV10": 0.32, "rev-vdW-DF2": 0.31, "optB88-vdW": 0.43, "HSE06-D3(BJ)": 0.36, "ωB97M-V": 0.34, "spread": "0.12 eV (38%)"}, "vibrations": "calculated", "log10_prefactor_per_second_at_250_C": 11.7}, "other_reactions": [{"equation": "Al(iBu)₃ → AlC₈H₁₈* + C₄H₉*", "doubts": ["Some of these results are doubtful; see the notes after them."], "notes_on_the_results": {"doubts": ["Its reaction energy is that of a lower form of the product, to which no way was calculated."]}}]}}, "inhibitor_on_the_clean_surfaces": {"W(110)": {"cell": "1.13 nm², 64 atoms before the gas, 3×3 k-points and 510 eV", "whole_molecule": {"held_by": "2 bonds between its S and the face's W", "shortest_distances_Å": {"its S to the face's W": 2.42}, "bader_charge_of_the_bound_molecule_e": -0.22, "binding_energy_eV": {"r²SCAN+rVV10": -2.16, "rev-vdW-DF2": -1.87, "optB88-vdW": -1.83, "spread": "0.33 eV (15%)"}, "vibrations": "calculated", "desorption": {"log10_prefactor_per_second_at_250_C": 18.3, "log10_rate_constant_per_second": {"r²SCAN+rVV10": [-6.5, -1.8, 1.4], "rev-vdW-DF2": [-3.0, 1.1, 3.8], "optB88-vdW": [-2.5, 1.5, 4.2], "spread": [4.0, 3.3, 2.8]}}}, "fastest_reaction_by_r²SCAN+rVV10_at_250_C": {"equation": "BuSH → SBu* + H*, by S–H scission", "doubts": ["Some of these results are doubtful; see the notes after them."], "sort": "scission of its S–H bond", "bader_charge_of_the_gas's_atoms_at_its_end_e": -1.09, "vibrations": "calculated", "notes_on_the_results": {"doubts": ["No barrier was found on the path to its product, so its rate is an upper limit."]}}, "other_reactions": [{"equation": "BuSH → C₄H₉* + S* + H*, in which further bonds part too", "doubts": ["Some of these results are doubtful; see the notes after them."], "notes_on_the_results": {"doubts": ["Bonds other than its own changed too, and the energies include that.", "A path with a saddle 0.62 eV lower was passed over, for its poorer product or its other stages.", "Its reaction energy is that of a lower form of the product, to which no way was calculated."]}}]}, "SiO₂": {"whole_molecule": {"held_by": "2 hydrogen bonds between its S and the face's H", "shortest_distances_Å": {"its S to the face's H": 2.17}, "bader_charge_of_the_bound_molecule_e": 0.09, "binding_energy_eV": {"r²SCAN+rVV10": -0.94, "rev-vdW-DF2": -0.9, "optB88-vdW": -1.14, "HSE06-D3(BJ)": -1.03, "ωB97M-V": -0.94, "spread": "0.24 eV (26%)"}, "vibrations": "calculated", "desorption": {"log10_prefactor_per_second_at_250_C": 17.4, "log10_rate_constant_per_second": {"r²SCAN+rVV10": [7.6, 9.5, 10.8], "rev-vdW-DF2": [8.1, 9.9, 11.1], "optB88-vdW": [5.2, 7.5, 9.1], "HSE06-D3(BJ)": [6.5, 8.6, 10.0], "ωB97M-V": [7.6, 9.5, 10.8], "spread": [2.9, 2.4, 2.0]}}}, "fastest_reaction_by_r²SCAN+rVV10_at_250_C": {"equation": "OH* + BuSH → SBu* + H₂O", "sort": "condensation of its S–H with the face's O–H group", "lengths_at_its_top_Å": {"S–H, parting": 1.68, "Si–O, parting": 1.74, "H–O, forming": 1.16, "Si–S, forming": 2.47}, "desorption_barrier_of_the_by_product_eV": {"r²SCAN+rVV10": 0.2, "rev-vdW-DF2": 0.06, "optB88-vdW": 0.13, "HSE06-D3(BJ)": 0.06, "ωB97M-V": 0.17, "spread": "0.14 eV (70%)"}, "vibrations": "calculated", "log10_prefactor_per_second_at_250_C": 11.9}, "other_reactions": [{"equation": "BuSH → SBu* + H*, by S–H scission, opening one of the face's Si–O bonds", "notes_on_the_results": {"doubts": ["At 250 °C its product mostly falls back.", "A path with a saddle 0.12 eV lower was passed over, for its poorer product or its other stages."]}}]}}, "inhibitor_layers": {"W(110)": {"form": "a layer of C₄H₉S from BuSH, held by S–W bonds (BuSH → C₄H₉S* + ½ H₂)", "molecules_in_the_cell": 9, "molecules_per_nm2": 6.1, "height_Å": 8.1, "bonds_to_the_face": {"S–W": {"for_each_molecule": 2.9, "mean_Å": 2.48}}, "share_of_the_face_hidden_from_above": 0.99, "widest_opening_from_above_Å": 0.4, "widest_opening_with_one_missing_Å": 3.0, "energy_of_adding_the_first_eV": {"r²SCAN+rVV10": -2.84, "rev-vdW-DF2": -2.58, "optB88-vdW": -2.56, "spread": "0.28 eV (10%)"}, "loss_by_heat": {"equation": "C₄H₉S* → C₄H₉* + S*", "doubts": ["Some of these results are doubtful; see the notes after them."], "vibrations": "calculated and estimated", "notes_on_the_results": {"doubts": ["By r²SCAN+rVV10 at 250 °C its product mostly falls back, so its rate of crossing is an upper limit on its decomposing by this path.", "In C₄H₉S* → C₄H₉* + S* nothing was followed to the gas. Its products were reached by no joined path, and may still lie far above their lowest places. So the molecule may decompose nearly as fast as it crosses that top.", "Its reaction energy is that of a lower form of the product, to which no way was calculated.", "The layer is crowded, in that its weakest molecule gains 0.6 eV less than a lone one in r²SCAN+rVV10. Any one molecule's loss can relieve that, so a fast loss may only thin the layer."]}}, "loss_by_H₂O": {"equation": "C₄H₉S* + H₂O → BuSH + OH*", "doubts": ["Some of these results are doubtful; see the notes after them."], "note": "In r²SCAN+rVV10 its top is crossed far faster than this, and the rate is set by the escape of what leaves.", "vibrations": "calculated", "notes_on_the_results": {"doubts": ["This is of H₂O's binding. The face has rearranged under the bound molecule, in that 1 of its W–S bonds parted. The binding includes that, and no barrier to it was searched for.", "The layer is crowded, in that its weakest molecule gains 0.6 eV less than a lone one in r²SCAN+rVV10. Any one molecule's loss can relieve that, so a fast loss may only thin the layer."]}}}, "SiO₂": {"form": "a layer of C₄H₉S from BuSH, held by S–Si bonds, in place of some of the face's OH (BuSH + OH* → C₄H₉S* + H₂O)", "molecules_in_the_cell": 5, "molecules_per_nm2": 3.4, "height_Å": 3.5, "bonds_to_the_face": {"S–Si": {"for_each_molecule": 1.0, "mean_Å": 2.11}}, "share_of_the_face_hidden_from_above": 0.94, "widest_opening_from_above_Å": 1.6, "widest_opening_with_one_missing_Å": 2.4, "face's_protons_left_in_the_cell": {"O–H": 1}, "energy_of_adding_the_first_eV": {"r²SCAN+rVV10": 0.24, "rev-vdW-DF2": 0.19, "optB88-vdW": 0.06, "HSE06-D3(BJ)": 0.06, "ωB97M-V": 0.2, "spread": "0.18 eV (75%)"}, "notes_on_the_results": {"doubts": ["By r²SCAN+rVV10 this form wouldn't be taken up in 100 s at 100 Pa and then stay for a second, between 100 and 300 °C, so the layer may not form.", "At 200 °C, with the inhibitor at 100 Pa and what it gives off at 0.1 Pa, this layer's free energy is about 1.7 eV a cell above that of the clean face, by r²SCAN+rVV10 and a lone molecule's thermal terms. So it would fill only with more of the inhibitor, or less of that gas."]}}}, "precursor_on_a_full_layer": {"W(110)": {"note": "These take the layer as given, though r²SCAN+rVV10 doesn't show it to stay at 150 or 250 or 350 °C.", "cell": "1.48 nm², with 210 atoms in the slab and its layer, 2×2 k-points and a cutoff of 510 eV", "whole_molecule": {"held_by": "no bond or hydrogen bond, going by distances", "shortest_distances_Å": {"its Al to an inhibitor's H": 2.88}, "height_of_its_Al_above_the_undisturbed_layer's_highest_heavy_atom_Å": 3.4, "bader_charge_of_the_bound_molecule_e": 0.01, "binding_energy_eV": {"r²SCAN+rVV10": -0.54, "rev-vdW-DF2": -0.49, "optB88-vdW": -0.77, "spread": "0.28 eV (52%)"}, "vibrations": "estimated", "desorption": {"log10_rate_constant_per_second": {"r²SCAN+rVV10": ["at once", "at once", "at once"], "rev-vdW-DF2": ["at once", "at once", "at once"], "optB88-vdW": [11.6, "at once", "at once"]}}}}, "SiO₂": "It wasn't calculated, since this layer isn't shown to stay at any of these temperatures, by any of the methods."}, "precursor_on_a_layer_with_one_molecule_missing": {"W(110)": {"note": "These take the layer as given, though r²SCAN+rVV10 doesn't show it to stay at 150 or 250 or 350 °C.", "cell": "1.48 nm², with 196 atoms in the slab and its layer, 2×2 k-points and a cutoff of 510 eV", "whole_molecule": {"held_by": "no bond or hydrogen bond, going by distances", "shortest_distances_Å": {"its H to an inhibitor's H": 2.19}, "height_of_its_Al_above_the_undisturbed_layer's_highest_heavy_atom_Å": 3.1, "bader_charge_of_the_bound_molecule_e": 0.01, "binding_energy_eV": {"r²SCAN+rVV10": -0.72, "rev-vdW-DF2": -0.65, "optB88-vdW": -1.01, "spread": "0.36 eV (50%)"}, "vibrations": "estimated", "desorption": {"log10_rate_constant_per_second": {"r²SCAN+rVV10": [12.2, "at once", "at once"], "rev-vdW-DF2": ["at once", "at once", "at once"], "optB88-vdW": [8.7, 10.8, 12.1]}}}, "fastest_reaction_by_r²SCAN+rVV10_at_250_C": {"equation": "Al(iBu)₃ → C₁₂H₂₆Al* + H*, by C–H scission", "doubts": ["Some of these results are doubtful; see the notes after them."], "sort": "scission of one of its C–H bonds", "lengths_at_its_top_Å": {"C–H, parting": 1.61}, "reaction_energy_eV": {"r²SCAN+rVV10": 0.04, "rev-vdW-DF2": 0.33, "optB88-vdW": -0.09, "spread": "0.42 eV"}, "vibrations": "estimated", "log10_prefactor_per_second_at_250_C": 10.4, "notes_on_the_results": {"doubts": ["By r²SCAN+rVV10 at 250 °C its H could return within a second, so its rate holds only if that H is carried off.", "Its saddle wasn't followed down to the reactants and the products.", "The search met a form of the layer that lies 0.20 eV below the one that it was given, and its energies count from that."]}}, "notes_on_the_results": {"doubts": ["The search met a form of the layer that lies 0.20 eV below the one that it was given, and its energies count from that."]}}, "SiO₂": "It wasn't calculated, since this layer isn't shown to stay at any of these temperatures, by any of the methods."}, "comparison": {"about": "These are calculated steps on ideal slabs, and no forecast of whether or where a film grows, even where the methods agree. A rule that we built on such steps called 22 of 50 published cases of selective deposition rightly (44%), where always saying “no selectivity” gets 25. What follows comes from the same states as the rates above. The precursor's uptake is how often an empty site gains it for at least a second. Where the bound molecule stays that long, every collision is assumed to count, less any that a calculated saddle before that state turns back. Otherwise it's the collisions times the chance of its likeliest reaction that leaves its central atom there. It has a range where a product can fall back or carry that atom off, or where the whole molecule, if it ignored its neighbours, would fill most sites but leaves within a second, as the further step that uses that state up takes a second or no time. Where r²SCAN+rVV10 has a by-product leave within that second, its calculated exit is the further step, and gives no range. By our own criterion the inhibitor stays where a lone molecule takes the layer's form within 100 s at 100 Pa, and then can't return to the gas within a second. A form that loses an H to a metal, or an acidic one to a bare metallic nitride's N or a metal's adsorbed O (whose hop to the metal is assumed), stays instead unless it's over 0.2 eV uphill in free energy, with that H adsorbed or gone as H₂ at 0.1 Pa, and always where we lack the H's energy. The layer is then taken to be complete, unless heat removes one of its molecules, or takes one over the top of a scission on a metal (other than a β hydrogen's), within a second, which may only thin it, and the precursor then has no rate. Nor has it where a form that wouldn't last crosses such a top, or loses one of two fragments other than H, sooner than it returns to the gas. Otherwise, where no form stays the surface is taken to be clean, though a few molecules may still break there, and where only another form does, whose layer wasn't calculated, the precursor has no rate. A layer is full by our own cut-off on what a further molecule gains, and a missing molecule's site is as it was before the inhibitor came. Further bonds, cross-links and reactions of a molecule's leftover ligands are left out, and only a few sorts of loss were searched. A form that has given off a by-product is assumed not to return, though on a hydroxylated oxide it might, by taking a neighbouring OH's proton.", "the_inhibitor's_fate": {"W(110)": {"r²SCAN+rVV10": ["thins or decomposes", "thins or decomposes", "thins or decomposes"], "rev-vdW-DF2": ["thins or decomposes", "thins or decomposes", "thins or decomposes"], "optB88-vdW": ["thins or decomposes", "thins or decomposes", "thins or decomposes"]}, "SiO₂": {"r²SCAN+rVV10": ["reacts too slowly to stay", "reacts too slowly to stay", "reacts too slowly to stay"], "rev-vdW-DF2": ["reacts too slowly to stay", "reacts too slowly to stay", "reacts too slowly to stay"], "optB88-vdW": ["reacts too slowly to stay", "reacts too slowly to stay", "reacts too slowly to stay"], "HSE06-D3(BJ)": ["reacts too slowly to stay", "reacts too slowly to stay", "reacts too slowly to stay"], "ωB97M-V": ["reacts too slowly to stay", "reacts too slowly to stay", "reacts too slowly to stay"]}}, "log10_of_the_precursor's_uptake_on_W(110)_over_that_on_SiO₂": {"without the inhibitor": {"r²SCAN+rVV10": [0.0, 0.0, 0.0], "rev-vdW-DF2": [0.0, 0.0, 0.4], "optB88-vdW": [0.0, 0.0, 0.0], "spread": [0.0, 0.0, 0.4]}}, "at_250_C": {"without the inhibitor": "By r²SCAN+rVV10, on W(110) the precursor binds by 3.1 eV and stays, and is assumed to be taken up at every collision, which is an upper limit, as any barrier on its way in is left out. On SiO₂ the precursor is taken up by reacting (O–H* + Al(iBu)₃ → O–Al(iBu)₂* + isobutane), at about 10^4 s⁻¹. Its calculated uptake is within tenfold on the two by all 3 methods. It's over 1 s⁻¹ on both by all 3 methods."}}, "run_times": {"about": "Measured hours of all the calculations that this pair draws on, most of which other records share. A card is a GPU.", "programs": ["dft", "dft", "PET-MAD-S 1.6.0", "simple-dftd3 1.7"], "r²SCAN+rVV10": {"core_hours": 2058.51}, "rev-vdW-DF2": {"core_hours": 268.41}, "optB88-vdW": {"core_hours": 271.14}, "HSE06-D3(BJ)": {"core_hours": 15.3, "card_hours": 0.09}, "ωB97M-V": {"core_hours": 46.47, "card_hours": 0.15}, "searches, and other runs": {"core_hours": 648.53, "card_hours": 0.22}}}